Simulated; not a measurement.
{"material": "amorphous Ta₀.₈Hf₀.₂O₂.₀₆N₀.₂₃ on 4H-SiC", "family": "amorphous insulators on GaN and silicon carbide", "design": {"channel": "4H-SiC", "host": "Ta", "guest": "Hf", "share": 0.2, "nitrogen": 0.1}, "what": "one cell of amorphous Ta₀.₈Hf₀.₂O₂.₀₆N₀.₂₃", "formula": "Hf6Ta24N6O63", "method": "Quenched from the melt with the learned potential PET-MAD, which also gave the vibrations, and relaxed with its cell in r²SCAN (our DFT code). The gap with vibrations is from one snapshot, so its difference from the gap at rest is noisy. A gap is at Γ. It passes over one filled level for every 20 anions, and up to as many empty ones that are spread over fewer than ten atoms. The optical permittivity is from r²SCAN in VASP.", "check_against_measurements": {"summary": "Barriers for holes were compared with 18 photoemission values from three groups, mostly of simple oxides on GaN. A change of insulator within one group's values was 0.63 eV off, against 1.03 eV for predicting no change, but among the metal oxides alone it was hardly better than predicting no change. Barriers for electrons failed the same check (1.6 eV off, no better than no change), and oxynitrides, the interface's own dipole and the other properties are unchecked.", "properties": {"barrier for holes": {"bar": "missed, with an error in a change of 0.63 eV, where 0.5 was allowed and predicting no change gives 1.03", "least_change_taken_as_resolved": "0.65 eV"}}, "failed": {"barrier for electrons": "an error in a change of 1.63 eV, against a bar of 0.50 and 1.60 for predicting no change"}}, "known_limit": "Against 12 measured cases on GaN and SiC, ten of this method's conduction edges were within about 0.8 eV, as often high as low. MgO's was about 3 eV too low, and that of an oxide of Al and Ti 1.5 eV too high. So a change in the barrier for electrons between insulators was no better than predicting none.", "caveats": ["By our own rule, a cell is partly crystallised if its cations' strongest Bragg peak is over half a perfect crystal's. Glassy ones have 0.15 to 0.4 of it, and some lie between.", "The hybrid's gaps of these glasses can miss those of real films by about 2 eV either way. Silica's is 9.9 eV against a measured 8.9 (Afanas'ev and Stesmans, 2000), and MgO's barriers on GaN are 2.3 eV for holes and 0.1 for electrons, against a measured 1.2 and 2.8 (Supardan and colleagues, 2019)."], "quench_ps": 13.8, "partly_crystallised": false, "density_g_cm3": 7.52, "optical_permittivity_zz": 4.14, "gap_ev": {"r2scan": 3.667, "hse06": 4.606, "dielectric_dependent_pbe0": 5.292, "dielectric_dependent_pbe0_with_vibrations": 5.167}, "cations": {"Hf": {"anions_around": 6.0, "median_bond_angstrom": 2.098}, "Ta": {"anions_around": 5.625, "median_bond_angstrom": 1.965}}, "largest_force_left_ev_angstrom": 0.111, "structure_from_learned_potential": {"lattice_angstrom": [[11.286, 0.0, 0.0], [0.0, 11.286, 0.0], [0.0, 0.0, 11.286]], "sites_fractional": [["O", 0.2921, 0.2504, 0.6462], ["Ta", 0.7746, 0.2415, 0.9794], ["Ta", 0.7956, 0.9854, 0.7766], ["Ta", 0.0775, 0.5749, 0.2779], ["O", 0.9487, 0.5454, 0.3741], ["O", 0.2704, 0.9343, 0.2118], ["O", 0.7918, 0.6324, 0.5267], ["Ta", 0.5391, 0.5635, 0.8466], ["Hf", 0.8818, 0.4648, 0.5377], ["O", 0.8873, 0.0378, 0.6462], ["O", 0.0908, 0.1129, 0.6851], ["O", 0.4639, 0.4243, 0.7931], ["Ta", 0.5301, 0.2617, 0.1989], ["Ta", 0.073, 0.6885, 0.9719], ["O", 0.4235, 0.6843, 0.8505], ["O", 0.581, 0.253, 0.3591], ["O", 0.1807, 0.9502, 0.4144], ["O", 0.5363, 0.3043, 0.595], ["Ta", 0.2989, 0.7762, 0.1863], ["N", 0.1098, 0.0678, 0.1022], ["Ta", 0.4912, 0.0023, 0.6189], ["Hf", 0.2464, 0.1751, 0.0516], ["O", 0.129, 0.3123, 0.0257], ["O", 0.5729, 0.9114, 0.9855], ["N", 0.7041, 0.4273, 0.4858], ["O", 0.53, 0.0946, 0.1857], ["O", 0.3315, 0.5956, 0.2014], ["O", 0.6186, 0.1664, 0.9505], ["O", 0.8481, 0.2723, 0.568], ["Ta", 0.8573, 0.5272, 0.8638], ["N", 0.1691, 0.4316, 0.2857], ["O", 0.6059, 0.7496, 0.5308], ["Ta", 0.151, 0.3787, 0.8785], ["O", 0.8313, 0.4624, 0.718], ["O", 0.1651, 0.6996, 0.8128], ["O", 0.2014, 0.5891, 0.4672], ["O", 0.8596, 0.9572, 0.9224], ["Ta", 0.535, 0.7954, 0.3891], ["O", 0.2363, 0.4619, 0.7201], ["O", 0.2746, 0.7413, 0.6183], ["N", 0.6686, 0.8729, 0.3195], ["O", 0.4797, 0.935, 0.4637], ["Ta", 0.3149, 0.7924, 0.7722], ["O", 0.0465, 0.5929, 0.1132], ["O", 0.3774, 0.0639, 0.9919], ["O", 0.8395, 0.3934, 0.9654], ["Hf", 0.9482, 0.9872, 0.0806], ["O", 0.8626, 0.8671, 0.4583], ["O", 0.9789, 0.5999, 0.6334], ["Hf", 0.3678, 0.5315, 0.3776], ["O", 0.0287, 0.3107, 0.7788], ["N", 0.1468, 0.7368, 0.2898], ["Ta", 0.8118, 0.9751, 0.3362], ["O", 0.6067, 0.5834, 0.6952], ["O", 0.4443, 0.4118, 0.2543], ["O", 0.3206, 0.3705, 0.4649], ["O", 0.4552, 0.8615, 0.7065], ["O", 0.0557, 0.3917, 0.527], ["O", 0.2521, 0.9429, 0.8052], ["Ta", 0.516, 0.0484, 0.9066], ["O", 0.473, 0.8081, 0.2014], ["O", 0.6295, 0.9872, 0.7681], ["O", 0.9189, 0.6834, 0.8955], ["O", 0.7766, 0.9781, 0.1594], ["O", 0.5099, 0.5247, 0.0198], ["Ta", 0.896, 0.7561, 0.5765], ["Ta", 0.1547, 0.0556, 0.2691], ["Ta", 0.9341, 0.1974, 0.6954], ["O", 0.6652, 0.3019, 0.1203], ["O", 0.0975, 0.1802, 0.3825], ["Hf", 0.5969, 0.9369, 0.1584], ["O", 0.27, 0.4819, 0.9672], ["O", 0.0641, 0.7809, 0.5525], ["Ta", 0.1615, 0.3292, 0.4171], ["O", 0.83, 0.8234, 0.7088], ["Ta", 0.6752, 0.2475, 0.4949], ["O", 0.356, 0.7433, 0.3841], ["Ta", 0.3773, 0.4696, 0.0913], ["O", 0.6201, 0.1043, 0.5716], ["O", 0.2396, 0.2148, 0.8628], ["Ta", 0.6185, 0.5729, 0.5265], ["N", 0.821, 0.1712, 0.8191], ["O", 0.2406, 0.7454, 0.0353], ["O", 0.0407, 0.509, 0.8905], ["O", 0.8819, 0.1614, 0.0628], ["O", 0.329, 0.0375, 0.5902], ["O", 0.4013, 0.2967, 0.0751], ["Ta", 0.1976, 0.7924, 0.4446], ["O", 0.7718, 0.1214, 0.3949], ["O", 0.5404, 0.6104, 0.3701], ["O", 0.023, 0.8286, 0.0379], ["Ta", 0.2481, 0.104, 0.7269], ["Ta", 0.3972, 0.3763, 0.6392], ["Hf", 0.1541, 0.5965, 0.6425], ["O", 0.7001, 0.577, 0.9018], ["O", 0.4429, 0.5256, 0.5496], ["O", 0.4392, 0.1022, 0.7631], ["O", 0.2708, 0.1726, 0.2338], ["O", 0.9722, 0.9833, 0.2693]]}, "structure_after_r2scan": {"lattice_angstrom": [[10.936, 0.184, 0.157], [0.184, 11.671, -0.607], [0.157, -0.607, 11.292]], "sites_fractional": [["O", 0.2971, 0.2491, 0.6562], ["Ta", 0.7691, 0.2314, 0.9769], ["Ta", 0.8218, 0.9698, 0.7531], ["Ta", 0.1037, 0.5993, 0.2873], ["O", 0.9589, 0.6184, 0.3784], ["O", 0.2827, 0.9403, 0.2132], ["O", 0.786, 0.6057, 0.579], ["Ta", 0.5212, 0.5795, 0.8381], ["Hf", 0.8815, 0.4495, 0.5644], ["O", 0.895, 0.0331, 0.6235], ["O", 0.1, 0.1135, 0.6683], ["O", 0.45, 0.4403, 0.7822], ["Ta", 0.5253, 0.2555, 0.1945], ["Ta", 0.0755, 0.683, 0.9813], ["O", 0.4057, 0.6995, 0.8591], ["O", 0.5702, 0.254, 0.3569], ["O", 0.1618, 0.9753, 0.4223], ["O", 0.5434, 0.3004, 0.6016], ["Ta", 0.3098, 0.7821, 0.198], ["N", 0.1106, 0.0609, 0.0979], ["Ta", 0.5149, 0.0016, 0.632], ["Hf", 0.2365, 0.1722, 0.0562], ["O", 0.0853, 0.2979, 0.0453], ["O", 0.5896, 0.91, 0.9851], ["N", 0.711, 0.42, 0.4756], ["O", 0.5277, 0.092, 0.1782], ["O", 0.3234, 0.5983, 0.2179], ["O", 0.6175, 0.1518, 0.9495], ["O", 0.8352, 0.2712, 0.5845], ["Ta", 0.8448, 0.5236, 0.8931], ["N", 0.1815, 0.44, 0.2737], ["O", 0.7013, 0.7032, 0.4343], ["Ta", 0.1225, 0.3588, 0.91], ["O", 0.8447, 0.4623, 0.7394], ["O", 0.1579, 0.7119, 0.8207], ["O", 0.2177, 0.6145, 0.4553], ["O", 0.8974, 0.95, 0.8934], ["Ta", 0.5539, 0.7886, 0.387], ["O", 0.2469, 0.4921, 0.6691], ["O", 0.2827, 0.7739, 0.6307], ["N", 0.6471, 0.9116, 0.337], ["O", 0.5398, 0.8526, 0.5483], ["Ta", 0.3027, 0.8208, 0.7905], ["O", 0.0606, 0.6077, 0.1286], ["O", 0.3706, 0.0555, 0.9939], ["O", 0.8246, 0.3871, 0.9714], ["Hf", 0.9458, 0.9847, 0.0677], ["O", 0.8718, 0.8588, 0.4314], ["O", 0.9902, 0.5953, 0.6107], ["Hf", 0.3615, 0.5105, 0.3822], ["O", 0.0278, 0.3073, 0.774], ["N", 0.1586, 0.7619, 0.3015], ["Ta", 0.8133, 0.9725, 0.3378], ["O", 0.5777, 0.6053, 0.684], ["O", 0.4553, 0.4161, 0.2458], ["O", 0.3053, 0.3546, 0.4569], ["O", 0.4533, 0.8956, 0.7832], ["O", 0.0392, 0.3878, 0.4787], ["O", 0.2217, 0.9656, 0.8077], ["Ta", 0.5147, 0.027, 0.9058], ["O", 0.4944, 0.7908, 0.2013], ["O", 0.6498, 0.9901, 0.7554], ["O", 0.9038, 0.6741, 0.9374], ["O", 0.7791, 0.9523, 0.1601], ["O", 0.4841, 0.5245, 0.01], ["Ta", 0.8878, 0.7282, 0.5228], ["Ta", 0.1391, 0.0526, 0.2678], ["Ta", 0.9343, 0.1895, 0.6888], ["O", 0.6634, 0.2995, 0.1251], ["O", 0.0621, 0.1811, 0.3634], ["Hf", 0.5939, 0.9329, 0.1618], ["O", 0.2535, 0.4523, 0.9763], ["O", 0.0626, 0.7816, 0.5494], ["Ta", 0.1606, 0.3178, 0.3723], ["O", 0.8369, 0.8191, 0.667], ["Ta", 0.6688, 0.2508, 0.4898], ["O", 0.3697, 0.8105, 0.3938], ["Ta", 0.3683, 0.4653, 0.0981], ["O", 0.6024, 0.0957, 0.5467], ["O", 0.2296, 0.2128, 0.876], ["Ta", 0.6252, 0.5674, 0.5145], ["N", 0.8322, 0.1599, 0.8186], ["O", 0.2474, 0.7335, 0.0507], ["O", 0.0368, 0.5071, 0.9055], ["O", 0.8649, 0.1484, 0.0641], ["O", 0.3439, 0.0121, 0.5921], ["O", 0.392, 0.2909, 0.0789], ["Ta", 0.202, 0.8306, 0.4575], ["O", 0.7792, 0.1232, 0.3978], ["O", 0.5122, 0.6178, 0.3868], ["O", 0.0283, 0.8272, 0.0428], ["Ta", 0.2569, 0.1076, 0.7222], ["Ta", 0.3833, 0.3805, 0.633], ["Hf", 0.1576, 0.6318, 0.6365], ["O", 0.6809, 0.5832, 0.9029], ["O", 0.4601, 0.49, 0.5295], ["O", 0.4442, 0.108, 0.7714], ["O", 0.2524, 0.1891, 0.2435], ["O", 0.977, 0.9806, 0.2573]]}, "run_times": ["r²SCAN and HSE06 on the channel's crystal in our DFT code (8 atoms): 8 s on 16 vCPUs (Intel Xeon).", "melt, quench and vibrations of the glass with PET-MAD, 6 runs (99 atoms): 874 to 940 s each on 4 vCPUs (Intel Xeon).", "r²SCAN relaxation of the glass in our DFT code, 6 runs (99 atoms): 133 to 1,050 s each on 16 vCPUs (AMD EPYC, Intel Xeon).", "levels of the glass in our DFT code, once with HSE06 and twice with dielectric-dependent PBE0, 6 runs (99 atoms): 275 to 479 s each on 16 vCPUs (AMD EPYC, Intel Xeon).", "melt and quench of the insulator on the channel with PET-MAD, 10 runs (278 atoms): 1,269 to 2,013 s each on 16 vCPUs (AMD EPYC).", "r²SCAN relaxation of the stack in our DFT code, 10 runs (374 atoms): 279 to 721 s each on 16 vCPUs (AMD EPYC, Intel Xeon)."]}